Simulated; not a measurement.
{"formula": "Y3Ru4Al12", "space_group": "P6_3/mmc", "property": "surface energy and work function", "of": {"face": "(0 0 0 1)", "terminations": ["3 Al, with Ru4Al2 at 0.73 Å beneath it as cut", "Y3Al4, with 3 Al at 1.65 Å beneath it as cut"]}, "method": {"name": "r²SCAN on a slab", "program": "dft", "known_error": "In our r²SCAN tests on four faces of Fe and Ni, work functions were 0.25 to 1.0 eV too low, and Fe's mean surface energy matched measurement; other magnets' are untested."}, "notes": ["The slab was started in the crystal's magnetic order, and no other was tried at the face.", "The surface stress is rough: in our test on one face of a metal, it went from 0.8 to 1.9 N/m with the mesh and the thickness.", "The cut breaks 22.5 Al–Al (2.81 to 3.30 Å), 18.0 Y–Al (3.13 to 3.19 Å), 9.0 Y–Ru (3.35 Å) and 6.0 Ru–Al (2.38 to 2.55 Å) bonds per nm², for the two new faces together.", "The slab's two sides differ, so its energy and stress are their means, and any pair of numbers is in the order of the terminations.", "The slab is bare and stoichiometric. A learned potential (PET-OMat) chose its cut and starting positions, from which r²SCAN relaxed it, with its middle held. A reconstruction may have been missed, and no other thickness was tried."], "caution": "The crystal's structure or ground state is in some doubt; see the notes after the results.", "structure": {"cell": {"a": 8.773, "c": 9.513}, "sites": [["Y", "6h", 0.1933, 0.3866, 0.25], ["Ru", "2a", 0, 0, 0], ["Ru", "6g", 0.5, 0, 0], ["Al", "2b", 0, 0, 0.25], ["Al", "4f", "1/3", "2/3", 0.0082], ["Al", "6h", 0.5611, 0.1222, 0.25], ["Al", "12k", 0.1624, 0.3248, 0.5766]], "relaxed_in": "r²SCAN", "starting_structure": "a calculated one from the Materials Cloud three-dimensional crystals database, as copied in the data set Massive Atomic Diversity", "slab": {"atoms": 76, "thickness_A": 19.0, "surface_cell": {"a": 8.77, "b": 8.77, "gamma": 120.0}}}, "values": {"mean_surface_energy_J_per_m2": 1.78, "work_function_eV": [4.36, 3.95], "mean_tensile_surface_stress_averaged_over_directions_N_per_m": 0.7, "outer_atoms_move_out_from_slab_middle_A": [{"Al": -0.14}, {"Y": -0.09, "Al": {"least": -0.02, "greatest": 0.1}}]}, "ground_state": {"method": "r²SCAN", "program": "dft", "energy_above_hull_meV_per_atom": 0, "magnetic_order": "ferromagnetic", "kind_of_order_is_decided_in_this_method": false}, "notes_on_the_results": {"notes": ["The remaining notes are on the crystal's structure and ground state.", "The magnetic order is undecided, since a rougher run with opposed spins, which are slight within the atomic spheres, ended near or below parallel spins and wasn't followed up. DFT often gives a metal weak moments that the real one lacks, so this one's may not be real."]}, "run_times": {"this_property": ["The learned potential PET-OMat, first guess at the structure, which DFT may not use (38 atoms): 10 s on 4 vCPUs (AMD EPYC).", "The learned potential PET-OMat, screening and relaxations of candidate slabs, 4 runs: from 31 s (at most 96 atoms, 1 face) to 3.0 min (at most 200 atoms, 9 faces) on 16 vCPUs, summing to 6.3 min.", "r²SCAN relaxation in a fixed cell, 5 runs (76 atoms, spin-polarised, cell with vacuum): from 3.2 min (20 k-points, 5 steps) to 9.8 min (15 k-points, 8 steps) on 16 vCPUs (AMD EPYC), summing to 29 min.", "r²SCAN single point, 8 runs (spin-polarised): from 47 s (38 atoms, 7×7×7 k-mesh) to 8.5 min (76 atoms, 42 k-points, cell with vacuum) on 16 vCPUs (AMD EPYC), summing to 41 min.", "Together these used 21 vCPU-hours.", "These runs were for 5 cuts of its faces together."]}}